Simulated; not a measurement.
{"formula": "LiIn5Cl6", "space_group": "C2/m", "property": "spin–orbit splittings at the band edges", "method": {"name": "r²SCAN with spin–orbit coupling", "program": "dft", "known_error": "In our tests on 11 semiconductors with no atom heavier than tellurium, r²SCAN's split-off energies were typically 5% under the measured ones (in Carrier and Wei, arXiv:cond-mat/0403409), while its gaps are usually too narrow, and its spin splittings have had only one test against measurement (Sakano et al., arXiv:1205.3005)."}, "notes": ["The bands, and so the gap, were made self-consistent with spin–orbit coupling, with no atom moved.", "The crystal has an inversion, which with time reversal keeps every level twofold, so no band's spins are split.", "Coordinates of k are in the reciprocal axes of the conventional cell."], "caution": "The crystal's structure or ground state is in some doubt; see the notes after the results.", "values": {"r²SCAN_gap_without_the_coupling_eV": 0.82, "r²SCAN_gap_with_the_coupling_eV": 0.8, "valence_top_at": "zone-boundary point k = (0.5, 0.5, −0.5)", "conduction_bottom_at": "Γ", "valence_spin_splitting_meV": 0, "valence_spin_splitting_coefficient_α_eV_Å": 0, "conduction_spin_splitting_meV": 0, "conduction_spin_splitting_coefficient_α_eV_Å": 0}, "structure": {"cell": {"a": 8.164, "b": 11.294, "c": 7.086, "beta": 102.42}, "sites": [["Li", "2a", 0, 0, 0], ["In", "2d", 0, 0.5, 0.5], ["In", "4g", 0, 0.3489, 0], ["In", "4h", 0, 0.1939, 0.5], ["Cl", "4i", 0.1821, 0, 0.6926], ["Cl", "8j", 0.1879, 0.1526, 0.188]], "relaxed_in": "r²SCAN+rVV10", "starting_structure": "a calculated one from the Alexandria database"}, "ground_state": {"method": "r²SCAN+rVV10", "program": "dft", "energy_above_hull_meV_per_atom": 52, "magnetic_order": "none"}, "notes_on_the_results": {"notes": ["Without the coupling, neither edge is a threefold level that lies clear of the other bands, so no split-off energy is given.", "The remaining notes are on the crystal's structure and ground state.", "At its size, the gap in r²SCAN+rVV10 is typically 20 to 40% too narrow, by our tests, and can be under half the real one."]}, "run_times": {"this_property": ["r²SCAN single point, 2 runs (12 atoms): 11 s (36 k-points) and 23 s (128 k-points) on 4 vCPUs (Intel Xeon).", "r²SCAN single point with band energies (12 atoms, 84 k-points, bands at 125 k-points): 13 s on 16 vCPUs (Intel Xeon).", "r²SCAN single point with band energies (12 atoms, 84 k-points, bands at 27 k-points): 23 s on 4 vCPUs (Intel Xeon).", "r²SCAN+SOC single point with band energies (12 atoms, 45 k-points, with a search for the band edges over many further k-points): 16 s on 16 vCPUs (Intel Xeon).", "Together these used 12 vCPU-minutes."]}}